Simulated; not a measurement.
{"formula": "VO(SeO3)", "space_group": "P2_1/c", "property": "electric field gradients and quadrupole couplings", "method": {"name": "r²SCAN+U (U = 1 eV on V)", "program": "dft", "known_error": "In our tests on 74 crystals, none a known magnet or with a U, 83 quadrupole couplings lay typically 10% from the measured ones, but small ones can be far off, and in four salts with nearly degenerate d orbitals Fe's Mössbauer splittings were mostly 1.6 to 3 times too large."}, "notes": ["The gradients are for atoms at rest. Vzz is the tensor's principal value of largest size. A coupling is the size of eQVzz/h, for the isotope's tabulated quadrupole moment Q (Stone, IAEA, INDC(NDS)-0833, 2021). A site's number counts its element's sites in the structure's order.", "The gradients are those of the magnetic state, whose order, uneven filling of the orbitals or slight distortion can give a site a gradient or an asymmetry that the structure's symmetry forbids. Where it makes a site's atoms differ, the largest is given. An NQR line leaves out the hyperfine field of that order, which would split it.", "The remaining notes are on the crystal's structure and ground state.", "r²SCAN+U can choose the wrong magnetic order, or give one to a crystal that really has none.", "A U can give moments to a compound with one d electron that really has none, as it does the metal SrVO₃, and VO₂, whose ions really pair."], "caution": "Some of these results are doubtful; see the notes after them.", "structure": {"cell": {"a": 3.958, "b": 9.815, "c": 8.063, "beta": 98.71}, "sites": [["V", "4e", 0.0284, 0.0039, 0.3051], ["Se", "4e", 0.1896, 0.7095, 0.5309], ["O", "4e", 0.0169, 0.1293, 0.5035], ["O", "4e", 0.1113, 0.1154, 0.8944], ["O", "4e", 0.1253, 0.6646, 0.3258], ["O", "4e", 0.4355, 0.5063, 0.805]], "relaxed_in": "r²SCAN+U (U = 1 eV on V)", "starting_structure": "a calculated one from the Materials Project"}, "values": {"sites": {"V": {"Vzz_1e21_V_per_m2": 5.21, "asymmetry": 0.11, "Vzz_axis": "towards a neighbouring O", "isotope": "51V", "quadrupole_coupling_size_MHz": 6.55, "highest_NQR_line_MHz": 1.4}, "Se": {"Vzz_1e21_V_per_m2": -35.0, "asymmetry": 0.14}, "O1": {"Vzz_1e21_V_per_m2": 12.3, "asymmetry": 0.51, "isotope": "17O", "quadrupole_coupling_size_MHz": 7.61, "highest_NQR_line_MHz": 2.18}, "O2": {"Vzz_1e21_V_per_m2": 13.8, "asymmetry": 0.34, "isotope": "17O", "quadrupole_coupling_size_MHz": 8.56, "highest_NQR_line_MHz": 2.52}, "O3": {"Vzz_1e21_V_per_m2": 14.2, "asymmetry": 0.26, "isotope": "17O", "quadrupole_coupling_size_MHz": 8.8, "highest_NQR_line_MHz": 2.6}, "O4": {"Vzz_1e21_V_per_m2": 0.81, "asymmetry": 0.81, "isotope": "17O", "quadrupole_coupling_size_MHz": 0.501, "highest_NQR_line_MHz": 0.137}}}, "ground_state": {"method": "r²SCAN+U", "program": "dft", "energy_above_hull_meV_per_atom": 8, "magnetic_order": "ferromagnetic", "kind_of_order_is_decided_in_this_method": false}, "notes_on_the_results": {"notes": ["Among the atoms of V, Vzz lies along 2 different directions.", "By Löwdin's projections, V's d orbitals hold 3.22 electrons, and dxy + dx²−y² − (dxz + dyz)/2 − dz² is +0.32, with z along the axis of Vzz. These counts move charge from anions to cations, so they compare only between sites with like neighbours, and to about 0.03 electron. A positive imbalance makes Vzz more positive, but uneven p orbitals, which aren't counted, often outweigh it.", "Where the asymmetry is near 1, Vzz's sign and axis say little.", "The remaining notes are on the crystal's structure and ground state.", "The magnetic order is undecided, since the lowest states are too close to rank with confidence.", "The gap depends on the order: in r²SCAN+U and on the same k-points, another state, with opposed spins and no net moment, has a gap that is 0.18 eV wider.", "The electrons with a U may settle in several states, and this is the lowest that a search found in this cell."]}, "run_times": {"this_property": ["r²SCAN+U single point with electric field gradients (24 atoms, 128 k-points, spin-polarised): 39 s on 16 vCPUs (AMD EPYC).", "r²SCAN+U single point (24 atoms, 128 k-points, spin-polarised): 43 s on 16 vCPUs (AMD EPYC).", "Together these used 22 vCPU-minutes."]}}